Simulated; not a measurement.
{"formula": "TaNbSi2Sb2", "space_group": "P4mm", "property": "plasma frequency and Fermi velocity", "method": {"name": "r²SCAN", "program": "The DFT code and BoltzTraP2 26.3.1", "known_error": "In our tests on 28 metals, its plasma frequencies missed the measured ones by 13% in the median and were mostly too high, most of all in the magnets Fe and FeSn, at 1.7 and 2.6 times the measured."}, "notes": ["BoltzTraP2 interpolated the bands from 1092 irreducible k-points. The sums over the Fermi surface are at 300 K, without spin–orbit coupling. The plasma frequency is Drude's, unscreened. All electrons are taken to have one mean free path λ, which isn't calculated. Correlations that make electrons heavier are left out."], "values": {"plasma_frequency_eV": 2.35, "rms_fermi_velocity_1e5_m_per_s": 4.8, "resistivity_times_mean_free_path_1e-16_ohm_m2": 45.4, "lowest_plasma_frequency_eV": 2.3, "highest_plasma_frequency_eV": 2.38, "resistivity_times_mean_free_path_along_best_axis_1e-16_ohm_m2": 42.8, "resistivity_times_mean_free_path_along_worst_axis_1e-16_ohm_m2": 51.8}, "structure": {"cell": {"a": 3.656, "c": 8.186}, "sites": [["Ta", "1a", 0, 0, 0], ["Nb", "1b", 0.5, 0.5, 0.4776], ["Si", "2c", 0.5, 0, 0.2377], ["Sb", "1a", 0, 0, 0.6217], ["Sb", "1b", 0.5, 0.5, 0.8553]], "relaxed_in": "r²SCAN", "starting_structure": "a calculated one from the Open Quantum Materials Database"}, "ground_state": {"method": "r²SCAN", "program": "dft", "energy_above_hull_meV_per_atom": 33, "magnetic_order": "none"}, "notes_on_the_results": {"notes": ["The plasma frequency is 2.38 eV in the ab plane and 2.30 along c, with a root mean square of 2.35. On their own k-mesh, these sums have 0.17 states per eV and atom at the Fermi level.", "The resistivity times λ is 42.8 × 10⁻¹⁶ Ω m² in the ab plane and 51.8 along c, with a harmonic mean of 45.4."]}, "run_times": {"this_property": ["r²SCAN single point with band energies, 5 runs (6 atoms, 384 k-points): from 23 s (bands at 192 k-points) to 41 s (bands at 320 k-points) on 4 vCPUs (Intel Xeon), summing to 2.6 min.", "r²SCAN single point with band energies, 2 runs (6 atoms, 384 k-points): 6 s (bands at 440 k-points) and 25 s (bands at 1,092 k-points) on 16 vCPUs.", "BoltzTraP2, band interpolation and Boltzmann transport, 4 runs (6 atoms, 5 bands): from 3 s (75 irreducible k-points) to 10 s (1,092 irreducible k-points) on 4 vCPUs (Intel Xeon), summing to 20 s.", "Together these used 20 vCPU-minutes."]}}